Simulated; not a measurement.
{"formula": "C9H13ClCuN2O3", "space_group": "P2_1", "property": "electric field gradients and quadrupole couplings", "method": {"name": "r²SCAN+rVV10", "program": "dft", "known_error": "In our tests on 74 crystals, none a known magnet or with a U, 83 quadrupole couplings lay typically 10% from the measured ones, but small ones can be far off, and in four salts with nearly degenerate d orbitals Fe's Mössbauer splittings were mostly 1.6 to 3 times too large."}, "notes": ["The gradients are for atoms at rest. Vzz is the tensor's principal value of largest size. A coupling is the size of eQVzz/h, for the isotope's tabulated quadrupole moment Q (Stone, IAEA, INDC(NDS)-0833, 2021). A site's number counts its element's sites in the structure's order.", "The gradients are those of the magnetic state, whose order, uneven filling of the orbitals or slight distortion can give a site a gradient or an asymmetry that the structure's symmetry forbids. Where it makes a site's atoms differ, the largest is given. An NQR line leaves out the hyperfine field of that order, which would split it.", "Our tests had no ²H, and no ¹⁴N in a molecule. Where water or a CH₃, NH₃ or NH₄ group turns, a measured coupling is an average, and can be far smaller.", "The remaining notes are on the crystal's structure and ground state.", "r²SCAN binds monovalent Cu in oxides too weakly against divalent Cu and the metal, by about 0.1 eV for each Cu atom in our test against measurement. So it makes Cu₂O unstable against CuO and Cu, though the real one is stable. r²SCAN binds monovalent Cu in halides too weakly against divalent Cu and the metal, by 0.3 to 0.5 eV for each Cu atom in our tests against measurement. So it makes the real CuCl, CuBr and CuI unstable, and halides with less Cu too stable.", "Without a U, the gap in r²SCAN+rVV10 of a compound with moments on an open d shell can be several times too narrow.", "r²SCAN+rVV10 can choose the wrong magnetic order, or give one to a crystal that really has none."], "caution": "Some of these results are doubtful; see the notes after them.", "structure": {"cell": {"a": 3.914, "b": 19.2, "c": 7.167, "beta": 92.82}, "sites": [["N", "2a", 0.0045, 0, 0.2628], ["N", "2a", 0.2064, 0.1255, 0.214], ["H", "2a", -0.0406, 0.7908, 0.1598], ["H", "2a", 0.0712, 0.6612, 0.3617], ["H", "2a", 0.0871, 0.0247, 0.5496], ["H", "2a", 0.1349, 0.2804, 0.5482], ["H", "2a", 0.0877, 0.8953, 0.5616], ["H", "2a", 0.241, 0.3936, 1.009], ["H", "2a", 0.2319, 0.8046, 0.9755], ["H", "2a", 0.322, 0.5445, 0.5431], ["H", "2a", 0.2443, 0.9283, 0.8439], ["H", "2a", 0.3701, 0.8279, 0.2087], ["H", "2a", 0.3888, 0.2959, 0.2419], ["H", "2a", 0.4289, 0.1916, 0.0302], ["H", "2a", 0.4773, 0.9073, 0.5646], ["Cu", "2a", 0.2303, 0.0408, 0.0601], ["C", "2a", -0.0003, 0.8977, 0.0747], ["C", "2a", 0.0522, 0.5435, 0.5776], ["C", "2a", 0.0394, 0.1709, 0.505], ["C", "2a", 0.0833, 0.4343, 0.7444], ["C", "2a", 0.0665, 0.116, 0.3801], ["C", "2a", 0.153, 0.2363, 0.4551], ["C", "2a", 0.1524, 0.8258, 0.1076], ["C", "2a", 0.2929, 0.2455, 0.2821], ["C", "2a", 0.3171, 0.1887, 0.1654], ["O", "2a", 0.2243, 0.4002, 0.6178], ["O", "2a", 0.2281, 0.942, 0.9788], ["O", "2a", 0.2923, 0.8958, 0.6465], ["Cl", "2a", 0.4034, 0.5741, 0.1502]], "relaxed_in": "r²SCAN+rVV10", "starting_structure": "a measured one from the Crystallography Open Database"}, "values": {"sites": {"N1": {"Vzz_1e21_V_per_m2": 5.25, "asymmetry": 0.06, "isotope": "14N", "quadrupole_coupling_size_MHz": 2.6, "highest_NQR_line_MHz": 1.99}, "N2": {"Vzz_1e21_V_per_m2": -5.42, "asymmetry": 0.02, "isotope": "14N", "quadrupole_coupling_size_MHz": 2.68, "highest_NQR_line_MHz": 2.02}, "H1": {"Vzz_1e21_V_per_m2": 2.85, "asymmetry": 0.02, "isotope": "2H", "quadrupole_coupling_size_MHz": 0.197, "highest_NQR_line_MHz": 0.149}, "H2": {"Vzz_1e21_V_per_m2": 2.78, "asymmetry": 0.07, "isotope": "2H", "quadrupole_coupling_size_MHz": 0.192, "highest_NQR_line_MHz": 0.148}, "H3": {"Vzz_1e21_V_per_m2": 2.56, "asymmetry": 0.05, "isotope": "2H", "quadrupole_coupling_size_MHz": 0.177, "highest_NQR_line_MHz": 0.135}, "H4": {"Vzz_1e21_V_per_m2": 2.76, "asymmetry": 0.04, "isotope": "2H", "quadrupole_coupling_size_MHz": 0.191, "highest_NQR_line_MHz": 0.145}, "H5": {"Vzz_1e21_V_per_m2": 3.36, "asymmetry": 0.15, "isotope": "2H", "quadrupole_coupling_size_MHz": 0.233, "highest_NQR_line_MHz": 0.183}, "H6": {"Vzz_1e21_V_per_m2": 2.62, "asymmetry": 0.07, "isotope": "2H", "quadrupole_coupling_size_MHz": 0.181, "highest_NQR_line_MHz": 0.139}, "H7": {"Vzz_1e21_V_per_m2": 2.82, "asymmetry": 0.03, "isotope": "2H", "quadrupole_coupling_size_MHz": 0.195, "highest_NQR_line_MHz": 0.148}, "H8": {"Vzz_1e21_V_per_m2": 2.68, "asymmetry": 0.05, "isotope": "2H", "quadrupole_coupling_size_MHz": 0.185, "highest_NQR_line_MHz": 0.141}, "H9": {"Vzz_1e21_V_per_m2": 2.37, "asymmetry": 0.19, "isotope": "2H", "quadrupole_coupling_size_MHz": 0.164, "highest_NQR_line_MHz": 0.131}, "H10": {"Vzz_1e21_V_per_m2": 2.72, "asymmetry": 0.02, "isotope": "2H", "quadrupole_coupling_size_MHz": 0.188, "highest_NQR_line_MHz": 0.142}, "H11": {"Vzz_1e21_V_per_m2": 2.84, "asymmetry": 0.07, "isotope": "2H", "quadrupole_coupling_size_MHz": 0.197, "highest_NQR_line_MHz": 0.151}, "H12": {"Vzz_1e21_V_per_m2": 2.77, "asymmetry": 0.07, "isotope": "2H", "quadrupole_coupling_size_MHz": 0.192, "highest_NQR_line_MHz": 0.147}, "H13": {"Vzz_1e21_V_per_m2": 3.51, "asymmetry": 0.13, "isotope": "2H", "quadrupole_coupling_size_MHz": 0.243, "highest_NQR_line_MHz": 0.19}, "Cu": {"Vzz_1e21_V_per_m2": -7.54, "asymmetry": 0.63, "Vzz_axis": "at 87° to its shortest bond (to N)", "isotope": "63Cu", "quadrupole_coupling_size_MHz": 40.1, "highest_NQR_line_MHz": 21.3}, "C1": {"Vzz_1e21_V_per_m2": 4.1, "asymmetry": 0.24}, "C2": {"Vzz_1e21_V_per_m2": 2.22, "asymmetry": 0.41}, "C3": {"Vzz_1e21_V_per_m2": 2.96, "asymmetry": 0.19}, "C4": {"Vzz_1e21_V_per_m2": 3.22, "asymmetry": 0.48}, "C5": {"Vzz_1e21_V_per_m2": 2.85, "asymmetry": 0.93}, "C6": {"Vzz_1e21_V_per_m2": 4.06, "asymmetry": 0.03}, "C7": {"Vzz_1e21_V_per_m2": 0.81, "asymmetry": 0.51}, "C8": {"Vzz_1e21_V_per_m2": 2.98, "asymmetry": 0.04}, "C9": {"Vzz_1e21_V_per_m2": -2.89, "asymmetry": 0.99}, "O1": {"Vzz_1e21_V_per_m2": -12.7, "asymmetry": 0.77, "isotope": "17O", "quadrupole_coupling_size_MHz": 7.87, "highest_NQR_line_MHz": 2.16}, "O2": {"Vzz_1e21_V_per_m2": -15.5, "asymmetry": 0.84, "isotope": "17O", "quadrupole_coupling_size_MHz": 9.61, "highest_NQR_line_MHz": 2.61}, "O3": {"Vzz_1e21_V_per_m2": -13.7, "asymmetry": 0.73, "isotope": "17O", "quadrupole_coupling_size_MHz": 8.46, "highest_NQR_line_MHz": 2.34}, "Cl": {"Vzz_1e21_V_per_m2": 10.6, "asymmetry": 0.36, "isotope": "35Cl", "quadrupole_coupling_size_MHz": 21.0, "highest_NQR_line_MHz": 10.7}}}, "ground_state": {"method": "r²SCAN+rVV10", "program": "dft", "energy_above_hull_meV_per_atom": 185, "magnetic_order": "ferromagnetic", "kind_of_order_is_decided_in_this_method": false}, "notes_on_the_results": {"notes": ["By Löwdin's projections, Cu's d orbitals hold 9.34 electrons, and dxy + dx²−y² − (dxz + dyz)/2 − dz² is −0.55, with z along the axis of Vzz. These counts move charge from anions to cations, so they compare only between sites with like neighbours, and to about 0.03 electron. A positive imbalance makes Vzz more positive, but uneven p orbitals, which aren't counted, often outweigh it.", "Where the asymmetry is near 1, Vzz's sign and axis say little.", "The remaining notes are on the crystal's structure and ground state.", "Its volume ends 5% smaller than in the measured structure from which it began. The calculation leaves out thermal and zero-point expansion.", "The magnetic order is undecided, since the lowest states are too close to rank with confidence.", "The gap depends on the order: in r²SCAN+rVV10 and on the same k-points, another state, with opposed spins and no net moment, has a gap that is 0.12 eV wider."]}, "run_times": {"this_property": ["r²SCAN+rVV10 single point with electric field gradients (58 atoms, 72 k-points, spin-polarised): 75 s on 16 vCPUs (AMD EPYC).", "r²SCAN+rVV10 single point (58 atoms, 72 k-points, spin-polarised): 2.5 min on 16 vCPUs (AMD EPYC).", "Together these used 61 vCPU-minutes."]}}